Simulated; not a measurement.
{"step": "H in the O vacancy → the vacancy + H on a nearby anion, in a cell of charge +1", "site": "a vacancy of O", "place": "0.8 Å into the amorphous Al₂SiO₅ from interface 1, the Ga face, (0001), of GaN under Al₂SiO₅", "stack": "Al₂SiO₅ on GaN(0001)", "series": ["the reactions of one O vacancy (at O160, a vacancy of O) in a stack of Al₂SiO₅ on GaN(0001), by the reagent", "the step H in the O vacancy → the vacancy + H on a nearby anion, in a cell of charge +1, at the O vacancy of amorphous Al₂SiO₅ in a stack of Al₂SiO₅ on GaN(0001), by its depth at interface 1, the Ga face, (0001), of GaN under Al₂SiO₅"], "model": "The clean cell has 275 atoms and is 11.5 × 11.5 Å in the plane. It repeats 13 Å of GaN and 11 Å of amorphous Al₂SiO₅, with no vacuum. The cell is a periodic stack of 13 Å of GaN(0001), at its own r²SCAN lattice in the plane, and 11 Å of amorphous Al₂SiO₅, of about 2.8 g/cm³. The channel's two faces have 14 Ga–O, 7 N–Al, 5 N–Si, 3 N–H and 1 Ga–H bonds. The film has just enough oxygen to close every shell. The learned potentials NEP89 and PET-MAD melted the film and cooled it over about 110 ps, with restraints that kept the faces' chosen bonds, the layers and a small dipole, and kept it from crystallising. It was chosen from several such quenches for a clean gap and a weak field in the channel, in r²SCAN. r²SCAN made and undid 12 defects in it, to let it settle, and relaxed its atoms and its period. A real interface has many local structures, and this is only one model.", "method": "Plane-wave PAW DFT in our DFT code, with waves that fade out about a cutoff of 510 eV and end at 561, the one k-point (¼, ¼, ¼) and 0.01 eV of Gaussian smearing. A model of springs sketched routes for this step, with its possible partners and the sides from which they meet. A learned potential followed those, and proposed 4 routes. The meta-GGA r²SCAN took a single point at each one's top, and relaxed the ends of each, with all atoms free in a fixed lattice. It ran a climbing-image nudged elastic band of five inner images on 1 of them. The screened hybrid HSE06 then relaxed that route's ends and band again. The values in the double range-separated hybrid HISS are single points on HSE06's structures. A charge's periodic images are removed by this study's own solution of Komsa and Pasquarello's model for layered dielectrics. A band edge is the bulk's in the same functional, lined up by the potential in its layer. Every functional's start, top and end were solved with a search for lower electronic states. This is one step at one site of one model, and another mechanism can be lower. The energies have no vibrations, tunnelling or temperature.", "known_errors": "Against 10 measured activation energies of H₂'s reaction with dangling bonds and of the H's loss, with zero-point terms, HSE06 was 0.35 eV off on average (16% of their size). That missed our marks, but beat predicting no change between like cases. The others' mean misses were: HISS 0.36 eV (17%), r²SCAN 0.39 eV (18%). At the Si and Ge of a channel, its barriers counted from H₂ in the gas were on average 0.33 eV too low (21%), and its energies to free an H atom 0.48 eV too high (18%). Some of the measured barriers count from H₂ dissolved in the oxide, which could move that first error by 0.1 eV (6%) either way. Those are all in Si, SiGe, SiC or SiO₂, and no other material's, passivant's or step's energy was checked. In 162 cases drawn at random, a wider search from another seed found a top over 0.1 eV lower in r²SCAN for 11, by up to 1.05 eV (65% of its barrier). In 124 cases, VASP's r²SCAN barrier on the same structures differed by 0.01 eV on average (0.9%).", "notes": ["In r²SCAN another route's end, with the products placed otherwise, lies 0.17 eV under this one's, so the barrier from there is that much higher."], "conventions": "The reaction energy is the end's less the start's. Each is this route's own local minimum, with the reactants or the products side by side, and their lowest form can lie well under it. Atoms keep their numbers in the clean stack, but for added ones and the site's own H, which follow those, and z runs across the layers. Each near atom is given in one periodic image, so a bond may cross the cell's edge. An IAO charge is an atom's charge in our DFT code's intrinsic atomic orbitals. This thin cell's gap is wider than the bulk's, so it can hold a carrier on atoms that it would leave in a thick layer.", "bonds_in_HSE06": {"broken": ["Ga145–H276"], "formed": ["Ga145–Al212", "O249–H276"]}, "barrier_eV": {"HSE06": 2.59, "HISS": 2.96, "r²SCAN": 2.51}, "reverse_barrier_eV": {"HSE06": 1.2, "HISS": 1.35, "r²SCAN": 1.07}, "reaction_energy_eV": {"HSE06": 1.4, "HISS": 1.61, "r²SCAN": 1.44}, "agreement_of_the_functionals": {"spread_of_the_barrier": "0.45 eV, or 17% of HSE06's barrier", "all_give_the_reaction_energy_one_sign": true}, "paths": {"HSE06": {"distance_along_it_angstrom": [0.0, 0.85, 1.7, 2.29, 2.87, 3.52, 4.0], "uncorrected_energy_eV": [0.0, 0.6, 2.6, 1.89, 1.55, 1.43, 1.38], "lengths_angstrom": {"Ga145–Al212": [3.32, 3.21, 3.05, 2.92, 2.79, 2.72, 2.69], "Ga145–H276": [1.59, 1.69, 2.39, 2.93, 3.33, 3.55, 3.57], "Al192–H276": [3.07, 2.61, 2.27, 2.36, 2.51, 2.56, 2.83], "O197–H276": [2.89, 2.26, 1.32, 0.99, 1.0, 1.06, 1.42], "O249–H276": [2.51, 2.46, 2.19, 1.97, 1.66, 1.4, 1.05]}}, "r²SCAN": {"distance_along_it_angstrom": [0.0, 0.49, 1.1, 1.77, 2.44, 3.31, 3.92], "uncorrected_energy_eV": [0.0, 0.1, 0.99, 2.52, 1.83, 1.48, 1.43], "lengths_angstrom": {"Ga145–Al212": [3.32, 3.33, 3.16, 3.05, 2.89, 2.74, 2.7], "Ga145–H276": [1.58, 1.58, 1.79, 2.38, 2.99, 3.48, 3.54], "Al192–H276": [3.05, 2.83, 2.52, 2.28, 2.4, 2.55, 2.81], "O197–H276": [2.86, 2.61, 2.06, 1.31, 0.99, 1.05, 1.39], "O249–H276": [2.5, 2.56, 2.39, 2.19, 1.92, 1.47, 1.06]}}}, "hydrogen's_vibrations_in_r²SCAN": {"moving_atoms_with_all_others_held": ["H276"], "harmonic_modes_per_cm": {"start": [657, 762, 1851], "top": ["1428i", 877, 1183], "end": [1009, 1370, 1909]}, "zero_point_energy_to_add_eV": {"barrier": {"H": -0.075, "D": -0.053}, "reverse_barrier": {"H": -0.138, "D": -0.098}, "reaction_energy": {"H": 0.063, "D": 0.045}}}, "rates": {"about": "Estimates as (kT/h) exp(−barrier/kT), with any zero-point term above, and with no entropy or tunnelling. They are for atoms that already lie as at that end, so the supply of a reactant isn't in them. A barrier under 0.15 eV has none, nor has a path with no top between its ends, or an end that is held or that lies over a dip. The isotope ratio is from the harmonic partition functions of the modes above. An error of 0.1 eV is a factor of 18 at 125 °C, and of 6 at 400 °C.", "forward at 125 °C": {"log10_per_second": {"HSE06": -18.9, "HISS": -23.6, "r²SCAN": -17.9}, "spread_in_decades": 5.7, "rate_over_that_with_D_for_every_moving_H": 2.1}, "forward at 400 °C": {"log10_per_second": {"HSE06": -5.7, "HISS": -8.5, "r²SCAN": -5.1}, "spread_in_decades": 3.4, "rate_over_that_with_D_for_every_moving_H": 1.7}, "reverse at 125 °C": {"log10_per_second": {"HSE06": -0.5, "HISS": -2.4, "r²SCAN": 1.1}, "spread_in_decades": 3.5, "rate_over_that_with_D_for_every_moving_H": 3.2}, "reverse at 400 °C": {"log10_per_second": {"HSE06": 5.2, "HISS": 4.1, "r²SCAN": 6.2}, "spread_in_decades": 2.1, "rate_over_that_with_D_for_every_moving_H": 2.0}}, "electrons_in_HSE06": {"gap of GaN, eV": 3.21, "start": {"iao_charges": {"H276": -0.15, "Al192": 1.36, "Ga145": 0.71, "Al212": 1.33, "O197": -0.91}}, "top": {"iao_charges": {"H276": 0.27, "Al192": 1.34, "Ga145": 0.41, "Al212": 1.25, "O197": -0.81}, "localised orbitals over the valence edge of GaN": [{"eV": 0.77, "spin": "both", "filling": 1.0, "largest_shares": {"Ga145": 0.25, "H276": 0.25, "O197": 0.07, "N127": 0.06}}]}, "end": {"iao_charges": {"H276": 0.4, "Al192": 1.36, "Ga145": 0.39, "Al212": 1.11, "O197": -0.87}, "localised orbitals over the valence edge of GaN": [{"eV": 1.15, "spin": "both", "filling": 1.0, "largest_shares": {"Ga145": 0.36, "Al212": 0.15, "N131": 0.09}}]}}, "ends_in_HSE06": {"start": [{"atom": "H276", "bonds_angstrom": {"Ga145": 1.589}}, {"atom": "Al192", "bonds_angstrom": {"O197": 1.7, "O155": 1.765, "O159": 1.791, "O214": 1.869}, "bond_angles_degrees": [98.8, 107.3, 110.9, 111.8, 112.2, 114.7]}, {"atom": "Ga145", "bonds_angstrom": {"H276": 1.589, "N131": 1.951, "N130": 1.958, "N127": 1.959}, "bond_angles_degrees": [107.0, 108.3, 109.2, 109.2, 109.9, 113.2]}, {"atom": "Al212", "bonds_angstrom": {"O249": 1.745, "O164": 1.757, "O161": 1.808, "O247": 1.81}, "bond_angles_degrees": [83.8, 97.1, 99.8, 114.1, 117.5, 138.7]}, {"atom": "O197", "bonds_angstrom": {"Si199": 1.579, "Al192": 1.7}, "bond_angles_degrees": [130.4]}], "end": [{"atom": "H276", "bonds_angstrom": {"O249": 1.047}}, {"atom": "Al192", "bonds_angstrom": {"O155": 1.756, "O197": 1.76, "O159": 1.776, "O214": 1.864}, "bond_angles_degrees": [98.2, 106.8, 108.4, 112.1, 113.0, 116.5]}, {"atom": "Ga145", "bonds_angstrom": {"N131": 2.062, "N130": 2.067, "N127": 2.07, "Al212": 2.693}, "bond_angles_degrees": [79.2, 99.1, 100.6, 100.9, 127.2, 133.2]}, {"atom": "Al212", "bonds_angstrom": {"O164": 1.785, "O161": 1.831, "O249": 1.912, "O247": 1.917, "Ga145": 2.693}}, {"atom": "O197", "bonds_angstrom": {"Si199": 1.621, "Al192": 1.76}, "bond_angles_degrees": [125.6]}]}, "near_atoms_in_HSE06_angstrom": {"start": {"H276": [0.38, 0.6, -1.13], "O197": [-0.29, -0.85, 1.28], "O249": [1.41, 1.24, 1.06], "Al192": [-0.58, -2.04, 0.1], "Ga145": [0.3, 0.47, -2.71], "Al212": [1.04, 2.44, -0.15], "O159": [0.91, -2.38, -0.84], "Si199": [-0.66, -0.83, 2.81], "O155": [-2.0, -1.67, -0.89], "O161": [-0.42, 3.12, -0.98], "O225": [-0.73, 0.61, 3.47], "O267": [-3.26, -0.08, 1.42], "N127": [-1.48, -0.06, -3.35], "Si215": [2.42, 1.45, 2.25], "O164": [2.56, 2.47, -1.02], "Al189": [-3.54, -1.07, -0.12], "N130": [1.62, -0.84, -3.34], "O214": [-0.88, -3.5, 1.22], "Al172": [2.2, -3.16, 0.16], "O248": [-2.01, -1.79, 3.05], "O266": [0.44, -1.67, 3.75], "N131": [0.76, 2.21, -3.46], "O211": [2.76, 0.04, 3.04], "O162": [-0.87, -4.58, -1.13], "Si272": [-0.41, -4.82, 0.34]}, "top, those over 0.1 Å from the start": {"H276": [0.0, 0.0, 0.0], "O197": [-0.33, -0.77, 1.02], "Al192": [-0.64, -2.18, -0.04], "Ga145": [0.25, 0.42, -2.34], "Si199": [-0.63, -0.78, 2.66], "O225": [-0.71, 0.65, 3.34], "O248": [-1.97, -1.74, 2.92], "O266": [0.45, -1.63, 3.6], "N131": [0.74, 2.16, -3.37], "O162": [-0.88, -4.45, -1.09]}, "end, those over 0.1 Å from the start": {"H276": [0.7, 0.27, 1.13], "O197": [-0.18, -0.84, 1.31], "O249": [1.29, 1.13, 1.09], "Ga145": [0.32, 0.56, -2.4], "Al212": [0.89, 2.26, -0.4], "O161": [-0.51, 3.25, -1.05]}}, "run_times": ["r²SCAN relaxation in our DFT code (275 atoms): 123 s on 16 vCPUs (AMD EPYC).", "r²SCAN single point with a search for lower states in our DFT code, 4 runs (275 atoms): 134 to 405 s each on 16 vCPUs (AMD EPYC, AMD EPYC 9755, Intel Xeon).", "sketches of the reaction's routes from a model of springs: 5 s on 2 vCPUs (AMD EPYC).", "searches for saddles and their ends with a learned potential, and not DFT (275 atoms): 135 s on one shared H100.", "r²SCAN single point in our DFT code, 4 runs (275 atoms): 50 to 85 s each on 16 vCPUs (AMD EPYC, Intel Xeon, Intel Xeon 6975P-C).", "r²SCAN relaxation of a reaction's end in our DFT code, 8 runs (275 atoms): 92 to 269 s each on 16 vCPUs (AMD EPYC, Intel Xeon).", "r²SCAN elastic band in our DFT code (275 atoms): 1,543 s on 16 vCPUs (Intel Xeon).", "HSE06 relaxation in our DFT code (275 atoms): 426 s on 16 vCPUs (AMD EPYC).", "HSE06 single point with a search for lower states in our DFT code (275 atoms): 43 s on one H200.", "HSE06 relaxation of a reaction's end in our DFT code, 2 runs (275 atoms): 657 to 774 s each on 16 vCPUs (Intel Xeon).", "HSE06 elastic band in our DFT code (275 atoms): 2,304 s on 32 vCPUs (AMD EPYC).", "HSE06 single point with a search for lower states in our DFT code, 3 runs (275 atoms): 812 to 1,607 s each on 32 vCPUs (AMD EPYC, Intel Xeon).", "HISS single point with a search for lower states in our DFT code, 3 runs (275 atoms): 772 to 1,378 s each on 32 vCPUs (AMD EPYC, AMD EPYC 9755, Intel Xeon).", "HISS single point with a search for lower states in our DFT code (275 atoms): 75 s on one H100.", "r²SCAN displacements of hydrogen in our DFT code, 3 runs (275 atoms): 180 to 621 s each on 16 vCPUs (AMD EPYC, AMD EPYC 9R45, Intel Xeon)."]}